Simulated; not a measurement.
{"property": "core-level binding energies and their shifts (XPS)", "surface": "α-cristobalite SiO₂(101) with 4.9 single silanols per nm²", "species": "What this step leaves on the surface.", "step": "Co-reactant's ligand exchange, on α-cristobalite SiO₂(101) with 4.9 single silanols per nm²: first HfCl₄ binds at O–H and loses Cl as HCl; and in this step H₂Se replaces the grafted group's Cl with SeH, releasing HCl", "equation": "O–HfCl₃* + H₂Se → O–HfCl₂(SeH)* + HCl", "notation": "A star marks what is bound to the surface. The atoms before a grafted atom count the surface's hydrogens that its ligands have taken, and it may be bonded to more.", "molecules": ["HfCl₄, hafnium tetrachloride", "H₂Se, hydrogen selenide", "HCl, hydrogen chloride"], "structure_from": "r²SCAN+rVV10 in our DFT code relaxed it, after a search with a learned potential. In that functional the step's energy is +0.54 eV, where a negative one is downhill. That doesn't show that the step occurs, and the product may have lower forms.", "series": ["Core levels after a step on α-cristobalite SiO₂(101) with 4.9 single silanols per nm²: first MCl₄ binds at O–H and loses Cl as HCl; and in this step H₂Se replaces the grafted group's Cl with SeH, releasing HCl, changing the central atom M", "Core levels after a step on α-cristobalite SiO₂(101) with 4.9 single silanols per nm²: first HfL₄ binds at O–H and loses L as HL; and in this step H₂Se replaces the grafted group's L with SeH, releasing HL, changing the ligand L", "Core levels after a step on α-cristobalite SiO₂(101) with 4.9 single silanols per nm²: first HfCl₄ binds at O–H and loses Cl as HCl; and in this step HY replaces the grafted group's Cl with Y, releasing HCl, changing the molecule HY"], "slab": "The slab was cut from the bulk crystal, with two sheets of tetrahedra. Its lowest layers are held at the bulk's places, and their cut bonds are capped with H. Its top was annealed with the learned potential PET-MAD-S 1.6, and r²SCAN+rVV10 then chose among several forms. Here its cell has 64 O, 32 Si, 16 H, Hf, 2 Cl and Se in all, on 1.63 nm², which makes 0.61 of the added species per nm².", "definition": "A binding energy is the energy that takes one electron out of that atom's core shell, with the other electrons relaxed and the nuclei held, as in the main line of an X-ray photoelectron spectrum (XPS). It counts from the clean face's vacuum level, with the substrate's own lines held where they are on the clean face, as spectra are aligned in practice. A measured spectrum counts from the sample's Fermi level, and so lies several eV lower, so it's the distances between the lines here, the substrate's included, that compare with one. A shift is this line less the other, so that a positive one is a higher binding energy. Its initial-state part is the change in the depth of the shell's Kohn–Sham level without a hole, and its final-state part is the rest, which is negative where the hole is better screened. Satellites, multiplets and vibrations are left out.", "method": "Plane-wave PAW DFT in VASP 6.6.1, in r²SCAN, HSE06 and PBEsol, all on that one structure, with a cutoff of 450 eV, real-space projectors, Gaussian smearing of 0.05 eV, the Γ point, and the Coulomb kernel cut off across the vacuum. The PAW files are O, Si_GW, H, Hf_sv_GW, Cl_GW and Se_GW. Each energy is the difference of two self-consistent total energies, with and without the hole (ΔSCF). The hole is spherical and has no spin, and the rest of the core is frozen. The runs have no spin. The electron leaves the slab. Our own classical correction turns the thin slab, with a hole in every cell, into a thick solid with one hole. It treats the hole as a charge in a layered dielectric (after Komsa and Pasquarello, Phys. Rev. Lett. 110, 095505, 2013), whose permittivity is the slab's own answer to a field in r²SCAN. With a hole the bands' fillings are held, with few or no empty bands, so VASP's warnings of too few bands and of their order are expected. The energy is minimised until a step gains under 3 meV, or for at most 16 steps (twice, if those still gain over 30), in PBEsol from the ground state's orbitals, and then in each other functional from the last one's. That aims at the state which grows out of the ground state, though where the hole pulls an empty level down, electrons can drift into it. Charges are Bader's, from critic2, and count the hole's own. They're only a rough guide to a shift, since a hole makes its atom's basin swell, and the border between two atoms of one element moves easily. So a species' gain of Bader electrons overstates what the hole draws from the slab, most of all where its atom is bonded to the surface. A bond here is a distance within about 0.4 Å of the sum of two covalent radii.", "scale": "The calculation gives only differences, so each functional is made to match one measured line of each element, which no shift depends on: Hf 4f7/2 at 14.2 eV from the Fermi level in hafnium (as given by the X-Ray Data Booklet), with HSE06 made to match r²SCAN on HfCl4 gas instead; Se 3d5/2 at 53.1 eV from the Fermi level in 2H-NbSe₂ (as given by Merentsov et al., 2023), with HSE06 made to match r²SCAN on H2Se gas instead; Cl 2p3/2 at 207.39 eV in HCl gas (as given by Beach, 1985); O 1s at 539.9 eV in H2O gas (as given by Ozaki et al., 2016); Si 2p3/2 at 107.1 eV in SiH4 gas (our estimate from the 107.3 eV that Ozaki et al., 2016 give for Si 2p, which we take for the doublet's centre). ", "known_errors": "Our lab check was on OH, water and small molecules on oxides, half of them on TiO₂. r²SCAN missed 14 measured shifts between two lines of one element in one sample by 0.30 eV on average, or 11% of their mean size (HSE06 by 0.31 eV and PBEsol by 0.29 eV), and by 1.1 at most, and had the right sign in 14 of the 14 of 0.2 eV or more. It missed 4 distances between lines of unlike elements by 0.34 eV on average, or 0.16% (HSE06 by 0.26 eV and PBEsol by 0.53 eV), and by 0.5 at most. That met our own marks. It had no case like this one, with such a species on this sort of substrate, so these values' errors may be larger. A transition metal's own line in a compound is less sure: r²SCAN missed 6 measured shifts of Ti, Cr, Fe and Co between gases by 0.45 eV on average, or 18% (HSE06 by 0.30 eV). The scale of Hf and Se is set in a metallic crystal, and carries over to other materials less well. On such scales r²SCAN's binding energies of gases were off from measurements by -0.1 to +0.1 eV for Sn, -1.2 to -0.3 eV for Ti, -1.1 to -0.3 eV for Cr, +0.3 to +0.4 eV for Fe and +0.2 to +0.9 eV for Co (at most 0.3%), and no other element was tested. A distance between such a line and another element's has that error too, and shifts between like compounds should be surer. On the molecules by which we chose the PAW files, r²SCAN's shifts differed on average from those of all-electron PySCF, whose whole core relaxes, by 0.04 eV for Hf (2%; 3 molecules; 0.25 eV in the final-state part alone), 0.03 eV for Se (2%; 2 molecules; 0.03 eV in the final-state part alone), 0.09 eV for Cl (3%; 7 molecules; 0.03 eV in the final-state part alone), 0.03 eV for O (2%; 8 molecules; 0.05 eV in the final-state part alone) and 0.18 eV for Si (7%; 6 molecules; 0.11 eV in the final-state part alone). In tests on a few insulators and semiconductors, a line moved by 0.03 eV on average and 0.16 at most with the holes twice as far apart, at the same coverage (21 holes, in PBEsol); by 0.03 eV on average and 0.10 at most with a thicker slab (9 holes, in PBEsol); by 0.01 eV on average and 0.08 at most with a finer k-mesh (15 holes, in PBEsol); by 0.03 eV on average and 0.13 at most with a cutoff of 600 eV and exact projectors (9 holes, in r²SCAN). Between our thin slabs of one compound, the distance of the substrate's own lines from each other varies by up to about 0.4 eV (0.7 in SrTiO₃). No shift of a surface species from a free molecule was checked against measurements, and such a one also has the error of the face's vacuum level. The lines are for this coverage, and include the field of the species in the other cells. In three PBEsol tests outside metals, a quarter of the coverage moved a line by 0.14 to 0.37 eV, or 14 to 27% of the species' change to the vacuum level. A line also depends on its structure: bonds 0.02 Å shorter moved one molecule's Hf 4f by 0.22 eV.", "substrate": {"about": "Its own lines are of a hole on one atom near the clean slab's middle, which is only 4 Å under its outermost atoms, moved by their initial-state shifts to the mean of that element's atoms there.", "binding_energy_eV": {"Si 2p3/2": {"r²SCAN": 108.64, "HSE06": 108.69, "PBEsol": 108.4}, "O 1s": {"r²SCAN": 537.97, "HSE06": 537.95, "PBEsol": 537.94}}, "electronic_permittivity_in_the_slab's_middle_in_r²SCAN": 2.2, "change_of_the_vacuum_level_from_the_clean_face's_in_r²SCAN_eV": 0.46}, "lines": [{"line": "Hf 4f7/2", "atom": "Hf1", "which_is": "Hf in Cl2HHfSe, bonded to 2 Cl and Se, and to 2 O of the surface", "atoms_like_it_with_itself": 1, "bond_lengths_ang": {"Cl": [2.32, 2.36], "Se": [2.61], "surface O": [1.93, 2.34]}, "height_over_the_clean_face's_outermost_heavy_atom_ang": 1.3, "binding_energy_eV": {"r²SCAN": 22.93, "HSE06": 22.94, "PBEsol": 22.55}, "shifts": [{"from": "free HfCl4's Hf bonded to 4 Cl", "eV": {"r²SCAN": -1.34, "HSE06": -1.33, "PBEsol": -1.34}, "initial-state_part_in_r²SCAN_eV": -0.57, "final-state_part_in_r²SCAN_eV": -0.77}], "in_r²SCAN": {"bader_charge_without_and_with_the_hole_e": [2.39, 2.38], "species'_gain_of_bader_electrons_with_the_hole": 0.29, "correction_for_the_hole's_images_already_included_eV": 2.21}}, {"line": "Se 3d5/2", "atom": "Se2", "which_is": "Se in Cl2HHfSe, bonded to H and Hf", "atoms_like_it_with_itself": 1, "bond_lengths_ang": {"H": [1.47], "Hf": [2.61]}, "hydrogen_bonds": ["accepted from O, 2.35 Å from the H"], "height_over_the_clean_face's_outermost_heavy_atom_ang": 1.9, "binding_energy_eV": {"r²SCAN": 60.37, "HSE06": 60.42, "PBEsol": 60.14}, "shifts": [{"from": "free H2Se's Se bonded to 2 H", "eV": {"r²SCAN": -2.1, "HSE06": -2.06, "PBEsol": -2.07}, "initial-state_part_in_r²SCAN_eV": -0.4, "final-state_part_in_r²SCAN_eV": -1.7}], "in_r²SCAN": {"bader_charge_without_and_with_the_hole_e": [-0.43, -0.1], "species'_gain_of_bader_electrons_with_the_hole": 0.16, "correction_for_the_hole's_images_already_included_eV": 2.21}}, {"line": "Cl 2p3/2", "atom": "Cl3", "which_is": "Cl in Cl2HHfSe, bonded to Hf", "atoms_like_it_with_itself": 2, "bond_lengths_ang": {"Hf": [2.32]}, "height_over_the_clean_face's_outermost_heavy_atom_ang": 2.8, "binding_energy_eV": {"r²SCAN": 204.62, "HSE06": 204.64, "PBEsol": 204.66}, "shifts": [{"from": "free HfCl4's Cl bonded to Hf", "eV": {"r²SCAN": -1.51, "HSE06": -1.51, "PBEsol": -1.47}, "initial-state_part_in_r²SCAN_eV": -0.84, "final-state_part_in_r²SCAN_eV": -0.67}], "in_r²SCAN": {"bader_charge_without_and_with_the_hole_e": [-0.59, 0.11], "species'_gain_of_bader_electrons_with_the_hole": 0.15, "range_of_the_like_atoms'_initial-state_shifts_from_this_one_eV": [0.0, 0.28], "correction_for_the_hole's_images_already_included_eV": 2.29}}, {"line": "O 1s", "atom": "O4", "which_is": "surface O bonded to H and Si, and to Hf of the species", "atoms_like_it_with_itself": 1, "bond_lengths_ang": {"H": [0.98], "Si": [1.68], "species Hf": [2.34]}, "hydrogen_bonds": ["donated to O, 2.22 Å from the H"], "height_over_the_clean_face's_outermost_heavy_atom_ang": 0.0, "binding_energy_eV": {"r²SCAN": 539.43, "HSE06": 539.44, "PBEsol": 539.31}, "shifts": [{"from": "the substrate's own line", "eV": {"r²SCAN": 1.46, "HSE06": 1.49, "PBEsol": 1.37}, "initial-state_part_in_r²SCAN_eV": 1.39, "final-state_part_in_r²SCAN_eV": 0.07}], "in_r²SCAN": {"bader_charge_without_and_with_the_hole_e": [-1.48, null], "correction_for_the_hole's_images_already_included_eV": 2.08}}, {"line": "O 1s", "atom": "O5", "which_is": "surface O bonded to Si, and to Hf of the species", "atoms_like_it_with_itself": 1, "bond_lengths_ang": {"Si": [1.62], "species Hf": [1.93]}, "height_over_the_clean_face's_outermost_heavy_atom_ang": -0.3, "binding_energy_eV": {"r²SCAN": 537.16, "HSE06": 537.14, "PBEsol": 537.18}, "shifts": [{"from": "the substrate's own line", "eV": {"r²SCAN": -0.82, "HSE06": -0.81, "PBEsol": -0.77}, "initial-state_part_in_r²SCAN_eV": -0.11, "final-state_part_in_r²SCAN_eV": -0.71}], "in_r²SCAN": {"bader_charge_without_and_with_the_hole_e": [-1.43, -0.82], "correction_for_the_hole's_images_already_included_eV": 2.08}}], "agreement_of_the_functionals": {"shifts_whose_sign_they_agree_on": 5, "shifts_whose_sign_they_disagree_on": 0, "their_mean_span": "0.05 eV, or 4% of the shifts' mean size"}, "clean_face's_top_atoms'_binding_energies_in_r²SCAN_eV": ["O bonded to H and Si, 0.3 Å deep: 538.52", "O bonded to 2 Si, 1.3 Å deep: 538.13", "O bonded to 2 Si, 1.9 Å deep: 538.04", "O bonded to 2 Si, 2.9 Å deep: 537.98"], "structure": {"about": "In Å, with z along the outward normal. The atoms with lines are numbered, and the rest of the species and the slab's nearest atoms follow.", "cell_ang": [[12.857, 0.0, 0.0], [-2.052, 12.692, 0.0], [0.0, 0.0, 21.0]], "atoms": ["Hf1 0.00 0.00 0.00", "Se2 0.82 2.41 0.60", "Cl3 -1.70 0.32 1.56", "O4 1.95 -0.06 -1.30", "O5 -1.07 -0.29 -1.57", "Cl 0.95 -1.96 0.91", "H 1.86 2.57 -0.43", "H 2.32 -0.96 -1.24", "Si -1.47 -0.88 -3.03", "Si 2.31 0.74 -2.72", "H -1.08 3.10 -0.59", "H 1.89 -3.41 -0.89", "O 0.98 1.60 -3.03", "O -0.67 -2.27 -3.21", "O -1.00 0.21 -4.14", "O 2.54 -0.40 -3.83", "O -3.03 -1.22 -3.23", "O 3.57 1.73 -2.57", "O 2.30 -3.13 -1.72", "Si -0.21 1.63 -4.13", "O -1.82 3.36 -1.18", "O 4.70 -1.59 -2.99"]}, "run_times": ["the ground state of a slab in VASP, in PBEsol and then r²SCAN and then HSE06, with its answer to a field (116 atoms): 1,022 s on 16 vCPUs (Intel Xeon).", "a core hole of a slab in VASP, in PBEsol and then r²SCAN and then HSE06, 5 runs (116 atoms): 660 to 1,296 s each on 16 vCPUs (AMD EPYC, Intel Xeon)."]}